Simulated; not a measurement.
{"formula": "MgNi2Si", "space_group": "P6_3/mmc", "property": "optical response and colour of a metal", "method": {"name": "r²SCAN", "program": "dft", "known_error": "In our tests on 21 metals, its reflectance near 633 nm missed the measured one by 4 percentage points in the median, but by 19 to 28 in copper, TiN and AuAl₂, and in an earlier test by 38 in VN."}, "notes": ["The spectrum is that of independent particles, without local fields or spin–orbit coupling. The free electrons' damping isn't calculated, but taken as 0.1 eV. The transitions between bands are smeared by 0.1 eV, and their lifetimes, which would smooth peaks and dips, are left out.", "A reflectance is a flat surface's at normal incidence, and the colour is that of its mirror reflection in daylight. They and ε are means over polarisations. The film is free-standing and has that mean ε, and the sunlight is AM1.5G. The sphere is far smaller than the wavelength, and a value for a range is a mean over photon energy.", "The lowest plasmon is taken as the first energy at which ε₁ rises through zero with an ε₂ under 2, or under 5 if that zero is sharp. The strongest peak of energy loss can lie far higher. Over 8 eV ε₁ often grazes zero, so the plasmon can be many eV wide, and another zero could have counted. Its energy hasn't been tested against measurement."], "values": {"unscreened_plasma_energy_of_free_electrons_eV": 6.07, "least_unscreened_plasma_energy_over_polarisations_eV": 5.09, "polarisation_of_plasmon_and_onset": "across c", "lowest_plasmon_eV": 17.94, "interband_onset_eV": null, "reflectance_percent": {"450 nm": 43, "550 nm": 60, "633 nm": 61, "650 nm": 60}, "permittivity_at_633_nm": {"ε1": -7.0, "ε2": 18}, "interband_ε2": {"0.5 eV": 40, "0.75 eV": 24, "1 eV": 12, "1.25 eV": 9.8, "1.5 eV": 13, "2 eV": 16, "3 eV": 8.0, "5 eV": 5.6}, "plasmonic_quality_−ε1/ε2_at_633_nm": 0.4, "colour_CIELAB": {"L*": 81, "a*": -4, "b*": 15, "C*": 15}, "sunlight_absorbed_by_an_opaque_piece_percent": 38, "daylight_through_a_10_nm_film_percent": 33, "width_of_hyperbolic_range_eV": 0.0, "absorption_of_a_small_sphere_in_water_um2_per_um3": {"400 to 700 nm": 24, "700 to 1350 nm": 7.5}, "mean_interband_ε2_from_800_to_2500_nm": 19}, "structure": {"cell": {"a": 3.868, "c": 8.13}, "sites": [["Mg", "2c", "1/3", "2/3", 0.25], ["Ni", "4f", "1/3", "2/3", 0.5716], ["Si", "2a", 0, 0, 0]], "relaxed_in": "r²SCAN", "starting_structure": "a guess, made by putting other elements into another crystal's structure, and relaxing or resizing it with learned potentials"}, "ground_state": {"method": "r²SCAN", "program": "dft", "energy_above_hull_meV_per_atom": 83, "magnetic_order": "none"}, "notes_on_the_results": {"notes": ["The free electrons' plasma energy is 6.07 eV (6.5 across c and 5.1 along c). The plasmon is given for light polarised across c, where the crystal conducts best. That polarisation's ε₁ first rises through zero at 2.87 eV, but with an ε₂ of 7.5 that is too damped to count as a plasmon. The lowest zero that is sharp, or has little loss, is the plasmon at 17.94 eV.", "Up to 8 eV, the mean ε₂ of the transitions between bands has local peaks of 18 at 1.8 eV and 10 at 3.7 eV. For light polarised across c, the ε₂ of the transitions between bands is already over 1 at 0.3 eV, the lowest energy that is looked at, so no onset is given. A clear window, in which it stays under 1 just above the plasmon, is looked for only where the plasmon lies under 5 eV.", "At 633 nm, by axis, ε is −11 + 18i across c and 1.6 + 17i along c. Depending on the polarisation, it reflects 67% across c and 49% along c, a contrast of 17 points by the unrounded values.", "Between 0.5 and 5 eV, a small sphere of it in water absorbs with its most prominent peak at 2.72 eV, where its cross-section for each volume is 40 μm² per μm³ and ε is −2.4 + 6.7i for the polarisation that absorbs most. By 5 eV that cross-section has risen further, to 92. The sphere's plasmon needs ε₁ near −3.5 and a small ε₂.", "From 3.77 eV to 4.67 eV, ε₁ is negative for one polarisation and positive for another, and that is the widest of several such stretches. But to count as hyperbolic it has to be larger in size than ε₂ in both, and no such range is 0.05 eV wide. Within that stretch it comes nearest at 4.56 eV, where ε is −3.8 + 8.2i across c and 1.4 + 7.8i along c."]}, "run_times": {"this_property": ["r²SCAN single point with independent-particle optics (8 atoms, 726 k-points, 106 bands, k·p interpolation between the k-points): 39 s on 4 vCPUs (AMD EPYC)."]}}